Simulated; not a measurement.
{"material": "amorphous Si₆₈P₂₀K₁₂ oxide", "family": "silicate glasses and oxynitrides", "design": {"base": "Si", "second": "P", "second_percent": 20, "third": "K", "third_percent": 12, "fourth": null, "fourth_percent": 0, "nitrogen": 0}, "nominal_atomic_percent": {"K": 4.11, "O": 65.75, "P": 6.85, "Si": 23.29}, "method": "One cell of this glass, which learned potentials quenched from the melt and DFT then relaxed. One cell's values scatter about the glass's. Springs kept the hot anions from pairing. So fast a quench leaves more disorder than a real glass has, and the composition may really crystallise or unmix. VASP then calculated the cells in r²SCAN+rVV10 at one k-point, without spin. A learned potential proposes how the ions follow a strain or a field, and directions in which it slides are pinned. That can leave one cell's modulus a fifth too high. The moduli are Voigt's averages, an upper bound. Neighbours are counted within 1.32 times the cation's usual distance to its three nearest anions, and their means are over the cations. The mean bond length averages each kind of bond's median. The formation energy is from the elements' crystals and molecules, with no correction. The electrons' responses are plain r²SCAN's. The spectrum is of independent electrons on a finer mesh, with the empty bands raised by HSE06's shift. Tauc's line is fitted where α is 30,000 to 200,000 per cm, and no gap is given where it ends well below the cells' lowest transitions. The index is at 633 nm, from ε∞ in a finite field, with that spectrum's dispersion.", "check_against_measurements": {"summary": "Against measurements on dense films and bulk glasses of oxides and oxynitrides, this method's mean error, and its root-mean-square error in a change, were: density 1% low and 5% (45 cases); Young's modulus 18% low and 21% (29 cases); index 1% high and 3% (34 cases); dielectric constant κ 3% low and 37% (76 cases); Tauc gap 13% low and 23% (31 cases, and 1 with no value). Over amorphous materials of all sorts, they were 1% high and 2% for 50 bond lengths, and 1% high and 13% for 53 coordination numbers. No formation energy or thermal conductivity was compared.", "properties": {"density": {"bar": "met", "least_change_taken_as_resolved": "12%"}, "Young's modulus": {"bar": "missed, with an error in a change of 21% (23% among films), against a bar of 11% and 64% for predicting no change", "least_change_taken_as_resolved": "26%"}, "refractive index": {"bar": "missed, with an error in a change of 4.1% among films, against a bar of 3.5% and 19% for predicting no change", "least_change_taken_as_resolved": "7%"}, "dielectric constant κ": {"bar": "missed, with an error in a change of 37% (45% among films), against a bar of 15% and 90% for predicting no change", "least_change_taken_as_resolved": "57%"}, "Tauc gap": {"bar": "missed, with an error in a change of 23%, against a bar of 9% and 39% for predicting no change", "least_change_taken_as_resolved": "26%"}, "mean bond length": {"bar": "missed, with an error in a change of 2.7% among films, against a bar of 2% and 22% for predicting no change", "least_change_taken_as_resolved": "4%"}, "mean coordination number": {"bar": "missed, with an error in a change of 13% (15% among films), against a bar of 10% and 69% for predicting no change", "least_change_taken_as_resolved": "17%"}}}, "atoms_in_the_cell": {"K": 4, "O": 65, "P": 6, "Si": 24}, "density_g_per_cm3": 2.324, "youngs_modulus_gpa": 51.895, "mean_coordination": 4.324, "mean_bond_length_angstrom": 1.837, "formation_energy_ev_per_atom": -2.8, "static_dielectric_constant": 4.838, "refractive_index": 1.479, "tauc_gap_ev": 7.153, "bulk_modulus_gpa": 25.73, "shear_modulus_gpa": 22.295, "electronic_dielectric_constant": 2.164, "hse06_gap_between_levels_at_gamma_ev": 5.724, "failures": [], "structure_from_the_learned_potential": {"cubic_cell_side_angstrom": 11.382, "positions_angstrom": {"K": [[6.118, 6.363, 8.256], [6.457, 10.352, 4.757], [6.608, 4.157, 5.107], [3.875, 8.05, 0.925]], "O": [[6.394, 2.225, 8.033], [6.326, 9.524, 1.164], [4.325, 3.89, 7.353], [4.238, 10.731, 2.051], [3.194, 10.904, 9.698], [10.653, 6.861, 1.138], [8.72, 5.225, 1.043], [9.736, 10.415, 9.131], [7.627, 0.638, 9.527], [4.881, 4.503, 9.805], [3.032, 6.227, 7.503], [8.247, 7.677, 0.817], [2.518, 1.331, 2.51], [2.018, 5.419, 10.969], [3.778, 11.367, 4.497], [2.533, 1.328, 11.253], [1.745, 3.456, 1.316], [9.87, 3.384, 8.21], [5.5, 6.484, 5.458], [7.766, 9.525, 10.421], [0.268, 6.018, 9.143], [10.387, 1.472, 9.428], [6.499, 4.165, 0.28], [4.723, 8.089, 3.566], [9.273, 0.068, 0.185], [0.906, 10.312, 8.499], [9.417, 6.442, 10.315], [7.624, 1.352, 3.957], [1.95, 1.466, 5.626], [4.491, 1.562, 6.384], [2.867, 8.655, 8.312], [5.779, 2.808, 2.912], [11.244, 9.623, 4.743], [10.701, 10.459, 2.188], [0.214, 10.411, 11.071], [5.972, 7.534, 10.743], [1.79, 10.332, 3.082], [3.971, 1.721, 8.962], [8.298, 5.602, 6.334], [0.005, 3.797, 10.429], [11.062, 8.286, 9.748], [8.078, 2.705, 1.85], [1.165, 7.885, 6.41], [3.223, 6.222, 4.454], [9.779, 7.074, 7.946], [2.021, 4.195, 6.132], [6.602, 0.668, 1.783], [5.093, 11.37, 11.065], [6.532, 11.119, 7.384], [0.214, 1.288, 1.068], [4.155, 4.572, 0.854], [1.035, 7.587, 3.793], [3.731, 8.203, 5.866], [2.003, 4.104, 8.687], [11.237, 3.026, 5.125], [11.039, 5.294, 6.408], [8.828, 3.257, 10.755], [11.052, 1.141, 6.824], [11.341, 0.669, 4.134], [8.551, 1.245, 7.32], [2.329, 6.007, 2.026], [2.964, 10.878, 6.996], [10.151, 7.419, 5.381], [4.806, 2.369, 11.216], [0.885, 5.048, 3.989]], "P": [[9.321, 6.599, 0.614], [5.053, 3.863, 11.122], [4.437, 7.252, 4.76], [10.466, 6.97, 9.28], [6.946, 1.907, 2.753], [7.204, 0.869, 8.025]], "Si": [[2.555, 4.8, 0.984], [10.003, 1.77, 7.837], [3.096, 11.296, 3.029], [4.759, 2.375, 7.757], [2.675, 7.73, 7.004], [5.581, 10.971, 1.152], [1.872, 6.235, 3.552], [2.88, 4.624, 7.415], [9.694, 6.234, 6.416], [10.103, 3.049, 9.821], [3.287, 0.618, 5.902], [1.121, 4.788, 9.819], [6.967, 8.506, 0.034], [0.582, 4.418, 5.439], [8.005, 3.787, 0.662], [0.205, 8.095, 5.099], [10.781, 11.285, 0.798], [1.759, 1.84, 1.171], [3.891, 0.932, 10.411], [8.59, 10.866, 10.206], [11.204, 9.934, 9.588], [0.364, 1.537, 5.407], [2.544, 10.252, 8.424], [0.236, 10.588, 3.515]]}}, "structure_relaxed_by_dft": {"cubic_cell_side_angstrom": 11.368, "positions_angstrom": {"K": [[6.151, 6.337, 8.229], [6.542, 10.398, 4.681], [6.592, 4.149, 5.066], [3.904, 7.962, 0.918]], "O": [[6.418, 2.215, 7.982], [6.327, 9.498, 1.153], [4.343, 3.893, 7.326], [4.196, 10.662, 2.016], [3.238, 10.905, 9.689], [10.644, 6.821, 1.168], [8.686, 5.22, 1.029], [9.735, 10.386, 9.117], [7.617, 0.621, 9.485], [4.817, 4.532, 9.783], [3.021, 6.222, 7.499], [8.263, 7.673, 0.814], [2.521, 1.304, 2.494], [2.004, 5.419, 10.97], [3.782, 11.324, 4.474], [2.521, 1.341, 11.217], [1.75, 3.451, 1.325], [9.875, 3.356, 8.178], [5.491, 6.494, 5.423], [7.752, 9.498, 10.394], [0.278, 6.001, 9.132], [10.386, 1.448, 9.425], [6.476, 4.191, 0.225], [4.666, 8.082, 3.543], [9.241, 0.07, 0.177], [0.933, 10.311, 8.517], [9.435, 6.435, 10.319], [7.585, 1.5, 3.984], [1.963, 1.458, 5.593], [4.501, 1.564, 6.348], [2.886, 8.653, 8.314], [5.72, 2.828, 2.83], [11.193, 9.622, 4.759], [10.643, 10.453, 2.202], [0.202, 10.388, 11.086], [5.989, 7.479, 10.734], [1.757, 10.305, 3.09], [4.005, 1.734, 8.94], [8.268, 5.598, 6.372], [0.008, 3.778, 10.414], [11.076, 8.269, 9.752], [8.012, 2.672, 1.78], [1.155, 7.894, 6.428], [3.2, 6.221, 4.474], [9.78, 7.08, 7.955], [2.018, 4.18, 6.143], [6.567, 0.606, 1.908], [5.124, 0.043, 11.077], [6.524, 11.096, 7.341], [0.206, 1.289, 1.07], [4.152, 4.603, 0.858], [1.021, 7.592, 3.809], [3.718, 8.2, 5.856], [2.022, 4.085, 8.69], [11.212, 3.021, 5.159], [11.024, 5.294, 6.434], [8.806, 3.263, 10.705], [11.072, 1.102, 6.824], [11.318, 0.683, 4.122], [8.564, 1.199, 7.296], [2.309, 6.003, 2.044], [2.971, 10.87, 6.985], [10.129, 7.402, 5.391], [4.775, 2.408, 11.202], [0.867, 5.048, 4.012]], "P": [[9.32, 6.58, 0.622], [5.021, 3.899, 11.095], [4.412, 7.255, 4.75], [10.477, 6.963, 9.278], [6.899, 1.939, 2.742], [7.208, 0.85, 7.983]], "Si": [[2.546, 4.804, 0.999], [10.011, 1.735, 7.823], [3.08, 11.244, 3.014], [4.781, 2.375, 7.721], [2.673, 7.729, 7.009], [5.568, 10.936, 1.17], [1.852, 6.235, 3.568], [2.892, 4.617, 7.415], [9.671, 6.224, 6.438], [10.095, 3.032, 9.795], [3.299, 0.61, 5.877], [1.126, 4.772, 9.812], [6.972, 8.475, 0.029], [0.575, 4.413, 5.462], [7.973, 3.788, 0.621], [0.191, 8.096, 5.117], [10.744, 11.277, 0.808], [1.755, 1.834, 1.164], [3.908, 0.961, 10.402], [8.576, 10.84, 10.179], [11.205, 9.922, 9.591], [0.373, 1.532, 5.404], [2.57, 10.253, 8.423], [0.207, 10.577, 3.521]]}}, "run_times": ["melt and quench on the learned potential PET-MAD-S 1.6 (with VASP's single points, to correct its pressure), 6 runs (98 to 101 atoms): 6,813 to 8,346 s each on 4 vCPUs (AMD EPYC).", "r²SCAN+rVV10 relaxation in VASP, 6 runs (98 to 101 atoms): 512 to 1,119 s each on 16 vCPUs (AMD EPYC, Intel Xeon).", "r²SCAN response to a field in VASP, 4 runs (99 to 101 atoms): 1,194 to 1,606 s each on 16 vCPUs (AMD EPYC).", "r²SCAN response to a field in VASP (again, by damped steps, as the Born charges had missed their sum rule), 2 runs (101 atoms): 2,763 to 2,822 s each on 16 vCPUs (AMD EPYC).", "r²SCAN+rVV10 force constants in VASP, 4 runs (99 to 101 atoms): 405 to 553 s each on 16 vCPUs (AMD EPYC, Intel Xeon).", "r²SCAN+rVV10 elastic constants in VASP, 6 runs (98 to 101 atoms): 790 to 1,320 s each on 16 vCPUs (AMD EPYC, Intel Xeon).", "HSE06 levels in VASP, 4 runs (99 to 101 atoms): 185 to 266 s each on 16 vCPUs (AMD EPYC, Intel Xeon).", "r²SCAN optical spectrum in VASP, 4 runs (99 to 101 atoms): 364 to 805 s each on 16 vCPUs (AMD EPYC, Intel Xeon)."]}